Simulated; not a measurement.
{"conductor": "Cu (fcc)", "space_group": "Fm-3m (225)", "shape": "a free-standing (100) film", "atoms_in_the_bare_cut's_repeat": "Cu5", "nominal_thickness_nm_at_r²SCAN's_lattice": 0.89, "series": ["The (100) films of Cu (fcc)"], "about": "The ballistic conductance counts the channels that are open along the current, with the atoms at rest. It's the most that this perfect periodic structure could pass, with ideal contacts, and isn't a resistivity: a real line conducts far less once it's longer than a mean free path, and roughness can scatter its surface's states most.", "method": "Plane-wave PAW DFT in VASP, in r²SCAN, PBEsol and RPBE, at 450 eV, with the datasets Cu, about 15 Å of vacuum and no dipole correction. The structure is r²SCAN's, and in PBEsol and RPBE it's scaled evenly to that method's own bulk volume, without being relaxed again. The self-consistent run, which gives the work function, has a Gaussian smearing of 0.06 eV, and k-points that span 96 Å or more. In its fixed potential we took the bands and their slopes at 450 k-points in r²SCAN, on a mesh that is 2 times as fine near the Fermi level. Our own script then continued each level linearly across its cell of that mesh, found the chemical potential at 300 K, and averaged the number of open channels over the electrons' energies. The bulk's values are calculated likewise, along the same direction. The nominal thickness is that of a layer that holds the conductor's atoms at the bulk's mean volume for an atom. The excess energy is at 0 K, over as much of the bulk crystal as its atoms make. 1 fΩ m² is 10⁻¹⁵ Ω m², and one quantum is 77.5 µS.", "structure_found_by": "It's a flat cut through the crystal. It keeps r²SCAN's bulk lattice along its plane, in the shortest repeat. PBEsol relaxed all its atoms, both as cut and from a shaken start with no symmetry. The shaken one ended no lower, to within 4 meV, so r²SCAN then relaxed the other. Longer repeats and other packings weren't searched, so it needn't be the lowest form, and a real film might reconstruct or break up. r²SCAN's relaxation has 0.1 eV of smearing, and k-points that span 40 Å or more. With those it also tried a start with parallel moments and one with mixed signs. No moment of 0.1 μB stayed that lowers the cell by 3 meV, so the final runs start with no spin.", "tests": "Our sums gave free electrons' exact conductance within 1% in one, two and three dimensions, but they can miscount at a node or a small gap, usually upwards, unless the mesh there is very fine. Several metals' bulk conductances are within about 1% of those that a second code, our DFT code, gave by another method, and CoSi's and CuAl2's within 3%. A finer mesh moved most tested bulks' by at most about 1%. In seven films, of Cu, Ru, Mo, NiAl, MoP, CoSi and NbAs, a cutoff of 600 eV, 5 Å more vacuum, denser k-points or a finer mesh for the bands moved r²SCAN's conductance by at most 1.1%, its excess energy by 0.4% and its work function by 0.03 eV (0.7%). ", "lab_check": "The conductance hasn't been checked against measurements. The work functions missed our check, on 24 clean faces of ten elements, in films of 1.5 nm or more, against Derry, Kern and Worth's recommended values (as arXiv:1902.07811 quotes them). On average r²SCAN's were 0.28 eV (5.9%) off, PBEsol's 0.20 eV (4.2%) and RPBE's 0.41 eV (8.7%), mostly too low, where our mark was 5%. Their changes between faces were 38 to 43% off, against a mark of 35%, though about 89% had the right sign.", "results": {"r²SCAN": {"ballistic_conductance_along": {"[011]": {"in_quanta_of_2e2_over_h_per_nm_of_width": 13.2, "per_area_of_the_cross_section_per_fOhm_m2": 1.14, "the_bulk's_per_fOhm_m2": 1.17, "over_the_bulk's": 0.973, "quanta_with_the_chemical_potential_shifted_by_eV": {"-0.2": 12.3, "-0.1": 12.5, "+0.1": 13.6, "+0.2": 14.0}, "conductivity_over_the_bulk's_if_all_states_had_one_lifetime": 0.886}, "[001]": {"in_quanta_of_2e2_over_h_per_nm_of_width": 12.0, "per_area_of_the_cross_section_per_fOhm_m2": 1.04, "the_bulk's_per_fOhm_m2": 1.11, "over_the_bulk's": 0.936, "quanta_with_the_chemical_potential_shifted_by_eV": {"-0.2": 10.9, "-0.1": 11.3, "+0.1": 12.4, "+0.2": 12.9}, "conductivity_over_the_bulk's_if_all_states_had_one_lifetime": 0.886}}, "density_of_states_at_the_chemical_potential_per_eV_and_atom_of_the_conductor": 0.3, "the_bulk's_density_of_states": 0.282, "work_function_eV": 4.45, "excess_energy_eV_per_atom": 0.272, "excess_energy_per_nominal_surface_J_m2": 1.7}, "PBEsol": {"lengths_scaled_by": 0.9966, "ballistic_conductance_along": {"[011]": {"in_quanta_of_2e2_over_h_per_nm_of_width": 13.3, "per_area_of_the_cross_section_per_fOhm_m2": 1.16, "the_bulk's_per_fOhm_m2": 1.18, "over_the_bulk's": 0.978, "quanta_with_the_chemical_potential_shifted_by_eV": {"-0.2": 12.4, "-0.1": 12.6, "+0.1": 13.7, "+0.2": 14.1}, "conductivity_over_the_bulk's_if_all_states_had_one_lifetime": 0.891}, "[001]": {"in_quanta_of_2e2_over_h_per_nm_of_width": 12.1, "per_area_of_the_cross_section_per_fOhm_m2": 1.05, "the_bulk's_per_fOhm_m2": 1.12, "over_the_bulk's": 0.942, "quanta_with_the_chemical_potential_shifted_by_eV": {"-0.2": 11.1, "-0.1": 11.3, "+0.1": 12.5, "+0.2": 13.0}, "conductivity_over_the_bulk's_if_all_states_had_one_lifetime": 0.891}}, "density_of_states_at_the_chemical_potential_per_eV_and_atom_of_the_conductor": 0.313, "the_bulk's_density_of_states": 0.295, "work_function_eV": 4.59, "excess_energy_eV_per_atom": 0.282, "excess_energy_per_nominal_surface_J_m2": 1.78}, "RPBE": {"lengths_scaled_by": 1.0272, "ballistic_conductance_along": {"[011]": {"in_quanta_of_2e2_over_h_per_nm_of_width": 12.6, "per_area_of_the_cross_section_per_fOhm_m2": 1.07, "the_bulk's_per_fOhm_m2": 1.12, "over_the_bulk's": 0.954, "quanta_with_the_chemical_potential_shifted_by_eV": {"-0.2": 12.2, "-0.1": 12.1, "+0.1": 13.2, "+0.2": 13.6}, "conductivity_over_the_bulk's_if_all_states_had_one_lifetime": 0.884}, "[001]": {"in_quanta_of_2e2_over_h_per_nm_of_width": 11.5, "per_area_of_the_cross_section_per_fOhm_m2": 0.967, "the_bulk's_per_fOhm_m2": 1.05, "over_the_bulk's": 0.92, "quanta_with_the_chemical_potential_shifted_by_eV": {"-0.2": 11.0, "-0.1": 10.9, "+0.1": 12.1, "+0.2": 12.6}, "conductivity_over_the_bulk's_if_all_states_had_one_lifetime": 0.884}}, "density_of_states_at_the_chemical_potential_per_eV_and_atom_of_the_conductor": 0.317, "the_bulk's_density_of_states": 0.309, "work_function_eV": 4.24, "excess_energy_eV_per_atom": 0.205, "excess_energy_per_nominal_surface_J_m2": 1.21}}, "agreement_on_the_conductance_per_area": {"[011]": {"range_across_methods_as_percent_of_their_mean": 8, "it_is": "within 3% of the bulk's in at least one method"}, "[001]": {"range_across_methods_as_percent_of_their_mean": 8, "it_is": "below the bulk's in every method"}}, "inside_the_film": {"about": "In r²SCAN. The shares of the conductance along [011] weigh each state by its projections on the atoms' spheres, which favour d orbitals.", "layers": 5, "spacings_of_the_top_layers_in_the_bulk_and_here_A": [[1.788, 1.739], [1.788, 1.803], [1.788, 1.803]], "percent_of_the_conductance_by_layer_from_the_top": [["Cu", 19.4], ["Cu", 20.5], ["Cu", 20.3], ["Cu", 20.5], ["Cu", 19.4]]}, "structure_in_r²SCAN": {"repeat_A": [[2.5284, 0.0, 0.0], [0.0, 2.5284, 0.0]], "currents'_directions": {"[011]": [1.0, 0.0, 0.0], "[001]": [0.707, 0.707, 0.0]}, "atoms_A": [["Cu", 0.0, 0.0, 7.557], ["Cu", 1.264, 1.264, 9.297], ["Cu", 0.0, 0.0, 11.1], ["Cu", 1.264, 1.264, 12.903], ["Cu", 0.0, 0.0, 14.643]]}, "run_times": ["r²SCAN relaxation of a bulk crystal, in VASP (1 atoms): 18 s on 16 vCPUs (AMD EPYC).", "r²SCAN bands of a bulk crystal, in VASP (1 atoms): 175 s on 16 vCPUs (AMD EPYC).", "PBEsol relaxation of a bulk crystal, in VASP, 2 runs (1 atoms): 5 to 10 s each on 16 vCPUs (AMD EPYC).", "PBEsol bands of a bulk crystal, in VASP (1 atoms): 83 s on 16 vCPUs (AMD EPYC).", "RPBE relaxation of a bulk crystal, in VASP, 2 runs (1 atoms): 6 to 14 s each on 16 vCPUs (AMD EPYC).", "RPBE bands of a bulk crystal, in VASP (1 atoms): 78 s on 16 vCPUs (AMD EPYC).", "PBEsol relaxation of a film, in VASP, 2 runs (5 atoms): 43 to 84 s each on 16 vCPUs (AMD EPYC, Intel Xeon).", "r²SCAN relaxation of a film, in VASP (5 atoms): 200 s on 16 vCPUs (AMD EPYC).", "r²SCAN single point of a film, in VASP, 2 runs (5 atoms): 102 to 145 s each on 16 vCPUs (AMD EPYC).", "r²SCAN bands of a film, in VASP (5 atoms): 593 s on 16 vCPUs (AMD EPYC).", "r²SCAN single point of a bulk crystal, in VASP (1 atoms): 98 s on 16 vCPUs (AMD EPYC).", "PBEsol bands of a film, in VASP (5 atoms): 196 s on 16 vCPUs (Intel Xeon).", "PBEsol single point of a bulk crystal, in VASP (1 atoms): 50 s on 16 vCPUs (AMD EPYC).", "RPBE bands of a film, in VASP (5 atoms): 334 s on 16 vCPUs (AMD EPYC).", "RPBE single point of a bulk crystal, in VASP (1 atoms): 128 s on 16 vCPUs (AMD EPYC)."]}